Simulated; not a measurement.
{"formula": "YMgPd5As2", "space_group": "P4/mmm", "property": "optical response and colour of a metal", "method": {"name": "r²SCAN", "program": "our DFT code", "known_error": "In our tests on 21 metals, its reflectance near 633 nm missed the measured one by 4 percentage points in the median, but by 19 to 28 in copper, TiN and AuAl₂, and in an earlier test by 38 in VN."}, "notes": ["The spectrum is that of independent particles, without local fields or spin–orbit coupling. The free electrons' damping isn't calculated, but taken as 0.1 eV. The transitions between bands are smeared by 0.1 eV, and their lifetimes, which would smooth peaks and dips, are left out.", "A reflectance is a flat surface's at normal incidence, and the colour is that of its mirror reflection in daylight. They and ε are means over polarisations. The film is free-standing and has that mean ε, and the sunlight is AM1.5G. The sphere is far smaller than the wavelength, and a value for a range is a mean over photon energy.", "The lowest plasmon is taken as the first energy at which ε₁ rises through zero with an ε₂ under 2, or under 5 if that zero is sharp. The strongest peak of energy loss can lie far higher. Over 8 eV ε₁ often grazes zero, so the plasmon can be many eV wide, and another zero could have counted. Its energy hasn't been tested against measurement."], "values": {"unscreened_plasma_energy_of_free_electrons_eV": 3.85, "least_unscreened_plasma_energy_over_polarisations_eV": 3.36, "polarisation_of_plasmon_and_onset": "across c", "lowest_plasmon_eV": 13.18, "interband_onset_eV": null, "reflectance_percent": {"450 nm": 50, "550 nm": 58, "633 nm": 62, "650 nm": 63}, "permittivity_at_633_nm": {"ε1": -8.3, "ε2": 18}, "interband_ε2": {"0.5 eV": 36, "0.75 eV": 31, "1 eV": 44, "1.25 eV": 45, "1.5 eV": 36, "2 eV": 17, "3 eV": 10, "5 eV": 5.8}, "plasmonic_quality_−ε1/ε2_at_633_nm": 0.46, "colour_CIELAB": {"L*": 81, "a*": 1, "b*": 7, "C*": 7}, "sunlight_absorbed_by_an_opaque_piece_percent": 39, "daylight_through_a_10_nm_film_percent": 28, "width_of_hyperbolic_range_eV": 0.0, "absorption_of_a_small_sphere_in_water_um2_per_um3": {"400 to 700 nm": 20, "700 to 1350 nm": 4.0}, "mean_interband_ε2_from_800_to_2500_nm": 38}, "structure": {"cell": {"a": 4.189, "c": 8.678}, "sites": [["Y", "1a", 0, 0, 0], ["Mg", "1b", 0, 0, 0.5], ["Pd", "1d", 0.5, 0.5, 0.5], ["Pd", "4i", 0, 0.5, 0.2851], ["As", "2h", 0.5, 0.5, 0.1401]], "relaxed_in": "r²SCAN", "starting_structure": "a calculated one from the Alexandria database"}, "ground_state": {"method": "r²SCAN", "program": "our DFT code", "energy_above_hull_meV_per_atom": 56, "magnetic_order": "none"}, "repeats": [{"of": "a metal's optical spectrum", "report": ["Where the record gives no value, any figure that this repeat has for it isn't a value either.", "Optical spectrum by independent particles, in VASP with r²SCAN, on the structure that r²SCAN relaxed in our DFT code, without local fields or spin–orbit coupling. It takes from our DFT code what the highest bands add to ε₁. The free electrons' damping isn't calculated, but taken as 0.1 eV. VASP smears the transitions by 0.25 eV, against 0.1 in our DFT code, so more of the lowest ones' absorption can show at 0.5 eV.", "The free electrons' plasma energy is 3.65 eV (3.8 across c and 3.3 along c). The plasmon is given for light polarised across c, where the crystal conducts best. That polarisation's ε₁ first rises through zero at 0.87 eV, but with an ε₂ of 27 that is too damped to count as a plasmon. The lowest zero that is sharp, or has little loss, is the plasmon at 13.19 eV.", "The transitions between bands give a mean ε₂ of 51 at 0.5 eV, 38 at 1 eV, 17 at 2 eV, 10 at 3 eV and 5.8 at 5 eV. For light polarised across c, their ε₂ is already over 1 at 0.3 eV, the lowest energy that is looked at, so no onset is given. A clear window, in which it stays under 1 just above the plasmon, is looked for only where the plasmon lies under 5 eV.", "At 633 nm (1.96 eV) the mean ε is −8.2 + 18i, so that −ε₁/ε₂ is 0.45, and a flat surface reflects 62%, as a mean over polarisations. By axis, ε is −4.0 + 18i across c and −16 + 19i along c. By axis it reflects 57% across c and 72% along c, a contrast of 16 points by the unrounded values.", "It reflects 51% at 450 nm, 58% at 550 nm and 63% at 650 nm. In daylight that is a lightness L* of 81, with a* = 1 (red is positive and green negative) and b* = 6 (yellow is positive and blue negative), for a chroma of 6.", "An opaque piece absorbs 39% of sunlight (AM1.5G), and a free film 10 nm thick, with its ε averaged over directions, would pass 28% of daylight.", "A sphere of it in water, far smaller than the wavelength, has a cross-section for absorption, in μm² for each μm³, of 20 from 400 to 700 nm and 4.2 from 700 to 1350 nm, as means over photon energy. It has no strong, clear peak between 0.5 and 5 eV, but rises to 59 by 5 eV. The sphere's plasmon needs ε₁ near −3.5 and a small ε₂.", "From 800 to 2500 nm the transitions between bands give a mean ε₂ of 39. Within that range their ε₂ is 51 at 0.5 eV, 35 at 0.75 eV, 38 at 1 eV, 41 at 1.25 eV and 36 at 1.5 eV.", "From 6.52 eV to 7.87 eV, ε₁ is negative for one polarisation and positive for another, and that is the widest of several such stretches. But to count as hyperbolic it has to be larger in size than ε₂ in both, and no such range is 0.05 eV wide. Within that stretch it comes nearest at 7.10 eV, where ε is 0.97 + 4.9i across c and −0.94 + 5.4i along c.", "These values are from the mean of the spectra on several k-meshes, whose plasma energies are 3.5, 3.6 and 3.8 eV."]}], "notes_on_the_results": {"notes": ["The free electrons' plasma energy is 3.85 eV (4.1 across c and 3.4 along c). The plasmon is given for light polarised across c, where the crystal conducts best. That polarisation's ε₁ first rises through zero at 0.81 eV, but with an ε₂ of 23 that is too damped to count as a plasmon. The lowest zero that is sharp, or has little loss, is the plasmon at 13.18 eV.", "Up to 8 eV, the mean ε₂ of the transitions between bands has a local peak of 45 at 1.2 eV. For light polarised across c, the ε₂ of the transitions between bands is already over 1 at 0.3 eV, the lowest energy that is looked at, so no onset is given. A clear window, in which it stays under 1 just above the plasmon, is looked for only where the plasmon lies under 5 eV.", "At 633 nm, by axis, ε is −4.1 + 18i across c and −17 + 19i along c. Depending on the polarisation, it reflects 57% across c and 73% along c, a contrast of 16 points.", "Between 0.5 and 5 eV, a small sphere of it in water absorbs with its most prominent peak at 4.24 eV, where its cross-section for each volume is 67 μm² per μm³ and ε is −1.1 + 5.7i for the polarisation that absorbs most. The sphere's plasmon needs ε₁ near −3.5 and a small ε₂.", "From 6.51 eV to 7.87 eV, ε₁ is negative for one polarisation and positive for another, and that is the widest of several such stretches. But to count as hyperbolic it has to be larger in size than ε₂ in both, and no such range is 0.05 eV wide. Within that stretch it comes nearest at 7.04 eV, where ε is 1.2 + 4.9i across c and −1.1 + 5.4i along c."]}, "run_times": {"this_property": ["Our DFT code, r²SCAN single point with independent-particle optics (9 atoms, 384 k-points, 192-point k-mesh for the optics, 148 bands, k·p interpolation between the k-points): 1.9 min on 4 vCPUs (Intel Xeon)."]}}